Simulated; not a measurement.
{"formula": "CoAs2O6", "space_group": "P-31m", "property": "refractive index and optical absorption", "method": {"name": "r²SCAN+U by independent particles, moved to HSE06's gap, without excitons, local fields, phonons or spin–orbit coupling", "program": "dft", "known_error": "We have no test on magnets, and in our tests on 54 other crystals with direct gaps over 1.2 eV, it missed the refractive index measured below the gap by 3% on average."}, "notes": ["In a magnet one shift for all transitions is crude, and those within an ion's own shell, which colour many such crystals, are missing.", "The onsets share the error of HSE06's gap. In our tests on 44 magnetic insulators of 3d metals, HSE06 missed the measured gap, mostly an edge of absorption, by 0.7 eV on average, and was usually too wide.", "The remaining notes are on the crystal's structure and ground state.", "In our tests on oxides, the gap in r²SCAN with a U missed measured ones by 0.5 eV on average, and was about as often too wide as too narrow.", "r²SCAN+U can choose the wrong magnetic order, or give one to a crystal that really has none."], "values": {"refractive_index_at_long_wavelengths": 1.96, "electronic_permittivity": 3.83, "refractive_index_at_589_nm": 1.99, "refractive_index_at_589_nm_by_polarisation": {"across c": 2.01, "along c": 1.95}, "birefringence_at_long_wavelengths": 0.064, "birefringence_at_589_nm": 0.065, "abbe_number": 41, "onset_of_direct_absorption_at_1_per_μm_eV": 4.68, "onset_above_band_gap_eV": 0.61, "onset_of_direct_absorption_at_10_per_μm_eV": 5.18, "direct_absorption_at_589_nm_per_μm": 0, "efficiency_of_an_ideal_solar_cell_0.5_μm_thick_by_direct_absorption_percent": 0.0}, "structure": {"cell": {"a": 4.789, "c": 4.503}, "sites": [["Co", "1a", 0, 0, 0], ["As", "2d", "1/3", "2/3", 0.5], ["O", "6k", 0.3638, 0, 0.276]], "relaxed_in": "r²SCAN+U (U = 2.3 eV on Co)", "starting_structure": "a calculated one from the Materials Project"}, "ground_state": {"method": "r²SCAN+U", "program": "dft", "energy_above_hull_meV_per_atom": 0, "magnetic_order": "antiferromagnetic"}, "notes_on_the_results": {"notes": ["Every transition is moved up by 0.86 eV, which makes the least direct gap 4.10 eV, as in HSE06. The band gap in HSE06 is 4.07 eV, and without phonons nothing is absorbed between the two.", "The transition across r²SCAN+U's least direct gap is forbidden or nearly so: its Kane energy 2|p|²/m is under 0.01 eV. The first transition at that point whose mean Kane energy is 1 eV or more lies 0.57 eV higher.", "Direct absorption that is under 1 per μm, but can still matter in a thick piece, begins at the least direct gap of 4.10 eV.", "Some polarisation reaches 1 per μm at 4.61 eV, and at 4.83 eV all of them do, a spread of 0.22 eV. By axis, it is first reached at 4.83 eV across c and 4.61 eV along c.", "Up to 11 eV, the mean ε₂, smoothed, has peaks of 1.1 at 5.3 eV and 2.8 at 6.7 eV."]}, "run_times": {"this_property": ["HSE06 single point with band energies (18 atoms, 32 k-points, bands at 1 k-point, spin-polarised): 39 s on 16 vCPUs (AMD EPYC).", "r²SCAN+U single point with independent-particle optics, 2 runs (18 atoms, 256 k-points, spin-polarised): 8 s (1 k-point for the optics, 36 empty bands) and 4.7 min (54 empty bands) on 16 vCPUs (AMD EPYC).", "Together these used 88 vCPU-minutes."]}}